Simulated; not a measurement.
{"formula": "ZrCu4Ag", "space_group": "F-43m", "property": "surface energy and work function", "of": {"face": "(1 1 0)", "termination": "half a plane of Cu, with ZrCu2Ag at 1.23 Å beneath it as cut"}, "method": {"name": "r²SCAN on a slab", "program": "dft", "known_error": "In our r²SCAN tests, work functions were 0.2 eV too low on average and up to 0.7 (37 faces of 16 crystals), and five elements' mean surface energies within 21% of measurement; compounds' are untested."}, "notes": ["The surface stress is rough: in our test on one face of a metal, it went from 0.8 to 1.9 N/m with the mesh and the thickness.", "The cut leaves half of one plane on each side, and a face that ends in a whole plane can have very different values.", "The cut breaks 23.5 Cu–Ag (2.87 Å), 17.6 Cu–Cu (2.44 Å), 17.6 Zr–Cu (2.88 Å) and 5.9 Zr–Ag (3.00 Å) bonds per nm², for the two new faces together.", "The slab is bare and stoichiometric. A learned potential (PET-OMat) chose its cut and starting positions, from which r²SCAN relaxed it. A reconstruction may have been missed, and no other thickness was tried."], "values": {"surface_energy_J_per_m2": 1.9, "work_function_eV": 4.48, "tensile_surface_stress_averaged_over_directions_N_per_m": 1.8, "outer_atoms_move_out_from_slab_middle_A": {"Cu": -0.11}}, "structure": {"cell": {"a": 6.935}, "sites": [["Zr", "4a", 0, 0, 0], ["Cu", "16e", 0.6244, 0.6244, 0.6244], ["Ag", "4c", 0.25, 0.25, 0.25]], "relaxed_in": "r²SCAN", "starting_structure": "a calculated one from the Materials Project", "slab": {"atoms": 30, "thickness_A": 12.3, "surface_cell": {"a": 4.9, "b": 6.93, "gamma": 90.0}}}, "ground_state": {"method": "r²SCAN", "program": "dft", "energy_above_hull_meV_per_atom": 0, "magnetic_order": "none"}, "notes_on_the_results": {"notes": ["Another cut of this face gives 1.88 J/m², as the mean of its two sides."]}, "run_times": {"this_property": ["The learned potential PET-OMat, first guess at the structure, which DFT may not use (6 atoms): 7 s on 4 vCPUs (Intel Xeon).", "The learned potential PET-OMat, screening and relaxations of candidate slabs, 3 runs (at most 112 atoms): from 35 s (1 face) to 2.0 min (7 faces) on 16 vCPUs, summing to 3.5 min.", "r²SCAN relaxation in a fixed cell (24 atoms, 64 k-points, cell with vacuum, 5 steps): 4 s on one H100 GPU.", "r²SCAN relaxation in a fixed cell, 5 runs (cell with vacuum): from 19 s (24 atoms, 64 k-points, 4 steps) to 2.3 min (60 atoms, 36 k-points, 5 steps) on 16 vCPUs (AMD EPYC), summing to 5.8 min.", "r²SCAN single point, 4 runs (cell with vacuum): from 20 s (24 atoms, 144 k-points) to 77 s (30 atoms, 96 k-points) on 16 vCPUs (AMD EPYC), summing to 3.9 min.", "r²SCAN single point, 5 runs: from 50 s (24 atoms, 144 k-points, cell with vacuum) to 4.5 min (6 atoms, 2,592 k-points) on 4 vCPUs, summing to 11 min.", "r²SCAN single point (60 atoms, 64 k-points, cell with vacuum): 7 s on one H100 GPU.", "Together these used 4.3 vCPU-hours and 11 s of an H100.", "These runs were for 6 cuts of its faces together."]}}